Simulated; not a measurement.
{"formula": "Eu2SiO3Cl2", "space_group": "I4/m", "property": "lattice thermal conductivity", "of": {"temperature_K": 600}, "method": {"name": "the phonons' Boltzmann equation with three-phonon, four-phonon and isotope scattering but none by spins, and wave-like tunnelling between branches, on forces from r²SCAN", "program": "The DFT code, phono3py 4.13 and FourPhonon 1.3, with our own scripts for the force constants", "known_error": "In our tests near 300 K, some in PBEsol, crystals that were too anharmonic for this method or had imaginary modes came out at 0.3 to 4 times the measured value."}, "notes": ["The forces are those of the ferromagnetic state that was calculated, at 0 K. Heat that the spins carry is left out, and so is their scattering of phonons. That scattering would lower the lattice's part, above all where the spins are disordered. In our test at 300 K, MnF₂, MnO and MnTe, and NiO and Fe₂O₃ with a U, came out at 0.7 to 1.4 times their measured conductivities, but Cr₂O₃ at 3.4 times.", "Wavevectors q are in the reciprocal axes of the conventional cell.", "The remaining notes are on the crystal's structure and ground state.", "r²SCAN can make the volume of a compound of divalent Eu 5% too small.", "r²SCAN puts europium's filled 4f states too high, so the real gap may be much wider than r²SCAN's.", "r²SCAN can choose the wrong magnetic order, or give one to a crystal that really has none."], "caution": "Some of these results are doubtful; see the notes after them.", "values": {"conductivity_W_per_m_K": null}, "structure": {"cell": {"a": 11.147, "c": 9.49}, "sites": [["Eu", "16i", 0.082, 0.2503, 0.2274], ["Si", "8h", 0.3171, 0.4042, 0], ["O", "8h", 0.3357, 0.5512, 0], ["O", "16i", 0.1282, 0.7542, 0.353], ["Cl", "4d", 0, 0.5, 0.25], ["Cl", "4e", 0, 0, 0.204], ["Cl", "8h", 0.1012, 0.7491, 0]], "relaxed_in": "r²SCAN", "starting_structure": "a measured one from the Crystallography Open Database"}, "ground_state": {"method": "r²SCAN", "program": "dft", "energy_above_hull_meV_per_atom": 0, "magnetic_order": "ferromagnetic"}, "notes_on_the_results": {"notes": ["The conductivity isn't settled, since at 600 K the calculated widths of its phonons are on average 9.5% of their frequencies, and we trust this perturbation theory only up to 8%. The fitted force constants give no imaginary phonon.", "The solution itself came to 0.57 W/(m K), as a mean over directions. That and the figures below may be far off, and count as no values. In our tests, crystals that were too anharmonic mostly came out at 0.4 to 0.9 times their measured conductivities, but CuI at 4 times. The force constants were fitted to the forces in 46 randomly displaced supercells, with Born charges found by perturbation theory with PBEsol+U, on the crystal as relaxed in that, with a U of 8.8 eV on Eu.", "By direction, the solution came to 0.58 W/(m K) in the plane of a and b, and 0.56 along c.", "The heat capacity is 2.08 MJ/(m³ K). In displacements as large as classical thermal motion's, the cubic forces are 22% of the harmonic ones. The strongest bonds set that figure, which says little of a loosely held atom. Over all the modes, most of which carry little heat, the phonons' widths are on average 9.5% of their frequencies. Four-phonon collisions make 25% of the scattering of those that carry the heat.", "Half of the heat is carried by phonons below 31 cm⁻¹, and nine tenths below 170, in a spectrum that reaches 1060 and whose widest gap runs from 720 to 881. Half is carried by free paths of over 6.6 nm, in modes that hold 0.41% of the heat capacity. Half is carried by phonons that are faster than 1.8 km/s, and half by those that live longer than 2.5 ps. These medians follow whichever modes still carry the heat, so more scattering can raise them.", "By frequency, in steps of 50 cm⁻¹ from zero, the shares of the heat are 69, 17, 3, 3, 2, 0, 0 and 1%, with 4% above 400. By branch, counted from the lowest at each wavevector, the first 6 carry 24, 27, 15, 3, 2 and 2%, and the other 90 together 28%.", "These are the 8 modes with the largest shares of the heat on this mesh of 250 wavevectors, each with its number of equivalent wavevectors, its frequency, speed and lifetime, and their joint share: branch 1 at q = (1/5, 0, 0), ×4, 10 cm⁻¹, 1.6 km/s, 34 ps, 6.6%; branch 2 at q = (1/5, 0, 1/5), ×8, 24 cm⁻¹, 2.5 km/s, 6.9 ps, 6.4%; branch 3 at q = (0, 0, 1/5), ×2, 29 cm⁻¹, 3.8 km/s, 7.5 ps, 5.1%; branch 2 at q = (1/5, 1/5, 0), ×4, 22 cm⁻¹, 2.8 km/s, 9.1 ps, 4.8%; branch 3 at q = (1/5, 0, 1/5), ×8, 34 cm⁻¹, 2.9 km/s, 3.6 ps, 4.5%; branch 2 at q = (0, 0, 1/5), ×2, 13 cm⁻¹, 1.9 km/s, 16 ps, 2.6%; branch 1 at q = (0, 0, 1/5), ×2, 13 cm⁻¹, 1.9 km/s, 16 ps, 2.6%; branch 1 at q = (1/5, 1/5, 1/5), ×8, 24 cm⁻¹, 2.3 km/s, 3.9 ps, 2.6%. The modes nearest Γ also stand for the longer waves that the mesh misses, so their shares, and those of the lowest frequencies, depend on the mesh. The four-phonon rates are sampled at random, so the lifetime and share of a mode that is scattered mostly that way can be far off.", "It would be 22% higher without four-phonon scattering, the same with one isotope of each element, and the same by relaxation times, which treat every collision as resisting the flow. Tunnelling between modes gives 57% of it, or 0.32 W/(m K), which is left out of the shares of the heat above. Our own correction for the longest sound waves, which phono3py's mesh samples poorly, gives 8% of the conductivity. In grains of 100 nm, whose walls scatter every phonon, it is 0.54 W/(m K), or 95% as much. That includes 0.32 W/(m K) of tunnelling, which was calculated again with the walls' scattering added to the modes' widths. Of the heat in those grains, tunnelling aside, half is carried below 34 cm⁻¹ and nine tenths below 184, and the lowest three branches carry 61%. With tunnelling, the conductivity within such a grain is 0.55 W/(m K) along a, 0.55 along b and 0.52 along c. Tunnelling isn't calculated again for the mean values without four-phonon scattering and with one isotope of each element, but is held at 0.32 W/(m K).", "By the fitted force constants, the lowest optical mode at Γ is 45 cm⁻¹, with 90% of its kinetic energy on Eu; and the lowest mode of the waves that double the cell, at q = (1/2, 1/2, 0), is 23 cm⁻¹, moving the atoms mostly along c, with 74% of its kinetic energy on Eu and 13% on Cl. Under 40 cm⁻¹ the fit can be off by tens of cm⁻¹, and can hide a weak instability. A mode can be low because its atoms are heavy, so these shares needn't show which atom is held most loosely.", "At 600 K its phonons are strongly damped. Heat then also shifts their frequencies, which is left out, and can change the value by a third or more.", "A separate calculation of its harmonic spectrum, by frozen waves, found no imaginary mode at its own wavevectors."]}, "run_times": {"this_property": ["Drawing of randomly displaced supercells: 3 s on 4 vCPUs (AMD EPYC).", "r²SCAN single point, 50 runs (spin-polarised): from 29 s (96 atoms, 4 k-points) to 7.8 min (160 atoms, 2×2×2 k-mesh) on 16 vCPUs, summing to 88 min.", "PBEsol+U single point (32 atoms, 3×3×3 k-mesh, spin-polarised): 17 s on 4 vCPUs (AMD EPYC).", "PBEsol+U single point (32 atoms, 4×4×4 k-mesh, spin-polarised): 12 s on 16 vCPUs (AMD EPYC).", "PBEsol+U relaxation (32 atoms, 3×3×3 k-mesh, spin-polarised, 5 steps): 11 s on 16 vCPUs (AMD EPYC).", "PBEsol+U single point with band energies, 2 runs (32 atoms, 4×4×4 k-mesh, spin-polarised): 15 s (bands at 3 k-points) and 21 s (bands at 27 k-points) on 16 vCPUs (AMD EPYC).", "PBEsol+U DFPT permittivity and Born charges with their ground state (32 atoms, 3×3×3 k-mesh, further k-points of its own for the field's response, spin-polarised): 2.0 min on 16 vCPUs (Intel Xeon).", "phono3py and FourPhonon, phonon Boltzmann transport with three-phonon scattering and randomly sampled four-phonon processes, after a fit of force constants to given forces (32 atoms, 250 three-phonon q-points): 4.8 min on 16 vCPUs (AMD EPYC).", "Together these used 25 vCPU-hours."]}}